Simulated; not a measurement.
{"formula": "CoNSe", "space_group": "C2/m", "property": "barrier to an atom's migration", "of": {"atom": "N", "mechanism": "vacancy", "path": "the easiest"}, "method": {"name": "a search for hops in the learned potential PET-OMat, which gave no path to be calculated in r²SCAN+rVV10", "program": "UPET 0.3.1 and ASE 3.30", "known_error": "Nonmetals' vacancies in metals weren't tested against measurements, but plain r²SCAN missed 15 measured barriers of other vacancies by 0.12 eV on average; none of those tests was on a magnet."}, "notes": ["Within one search, any second potential only recalculates the energies, with no atom moved, and its figures aren't given here.", "The remaining notes are on the crystal's structure and ground state.", "r²SCAN+rVV10 can give a metal moments that are too large, or that the real one lacks, and can choose the wrong order.", "r²SCAN puts the magnetic metals Cr, Fe and Co too low in energy beside many of their compounds, so this crystal's energy above the hull may be too high."], "caution": "The crystal's structure or ground state is in some doubt; see the notes after the results.", "structure": {"cell": {"a": 5.39, "b": 5.195, "c": 8.687, "beta": 104.33}, "sites": [["Co", "4g", 0, 0.257, 0], ["N", "4i", 0.0994, 0, 0.5353], ["Se", "4i", 0.3053, 0, 0.1705]], "relaxed_in": "r²SCAN+rVV10", "starting_structure": "a calculated one from the Alexandria database"}, "values": {"barrier_eV": null}, "ground_state": {"method": "r²SCAN+rVV10", "program": "dft", "energy_above_hull_meV_per_atom": 97, "magnetic_order": "antiferromagnetic"}, "notes_on_the_results": {"notes": ["No barrier is given, since in the learned potential PET-OMat the atoms round the vacancy rearrange too far for it to be followed from site to site, which can be a sign that the crystal itself is unstable. That rests on structures that the potential relaxed and DFT didn't.", "The remaining notes are on the crystal's structure and ground state.", "A non-collinear magnetic order, of which none was calculated, is likely to be lower.", "In its magnetic order, a distortion shifts atoms by up to 0.01 Å, which is averaged out in the structure that is given."]}, "run_times": {"this_property": ["The learned potential PET-OMat, relaxations and nudged elastic bands for a vacancy's hops, unfinished (47 atoms): 44 s on 16 vCPUs (Intel Xeon)."]}}